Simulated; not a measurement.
{"formula": "Na2ZnPtO4", "space_group": "P2/m", "property": "effective masses", "method": {"name": "r²SCAN without spin–orbit coupling or phonons, as the bare bands' conductivity masses, averaged over each edge's carriers at 300 K", "program": "The DFT code and BoltzTraP2 26.3.1", "known_error": "We have no test on the edges of a gap that may lie between d levels, whose masses depend strongly on the functional."}, "notes": ["A carrier's mass is the harmonic mean over directions.", "The distance to the next band is the least at one k-point, among the states within 0.1 eV of the edge.", "Spin–orbit coupling on its heavy atoms can change the masses markedly.", "Values are capped at 50 mₑ. A heavier mass is only rough, and the interpolation's noise can make it far too light.", "Coordinates of k are in the reciprocal axes of the conventional cell.", "The remaining notes are on the crystal's structure and ground state.", "The gap of an oxide of Zn, Cd, In or tetravalent Sn in r²SCAN is often half the real one."], "caution": "Some of these results are doubtful; see the notes after them.", "structure": {"cell": {"a": 5.422, "b": 3.099, "c": 5.525, "beta": 109.46}, "sites": [["Na", "1a", 0, 0, 0], ["Na", "1e", 0.5, 0.5, 0], ["Zn", "1f", 0, 0.5, 0.5], ["Pt", "1g", 0.5, 0, 0.5], ["O", "2m", 0.2448, 0, 0.7037], ["O", "2n", 0.2826, 0.5, 0.2964]], "relaxed_in": "r²SCAN", "starting_structure": "a calculated one, made by putting other elements into a structure from the Materials Project or the Crystallography Open Database and relaxing it with the learned potential PET-OMat"}, "values": {"electron_mass_mₑ": 0.95, "electron_masses_by_direction_mₑ": {"along b": 0.79, "at 7° from the normal to the bc plane": 0.89, "at 7° from c": 1.3}, "electron_density_of_states_mass_mₑ": 1.5, "effective_density_of_conduction_states_at_300_K_per_cm3": 4.7e+19, "conduction_bottom_at": "zone-boundary point k = (0.5, 0, −0.5)", "distance_to_the_next_conduction_band_eV": 1.07, "hole_mass_mₑ": 1.5, "hole_masses_by_direction_mₑ": {"along b": 0.75, "along a": 1.5, "normal to the ab plane": "over 50"}, "hole_density_of_states_mass_mₑ": 3.2, "effective_density_of_valence_states_at_300_K_per_cm3": 1.5e+20, "valence_top_at": "zone-boundary point k = (0, 0, 0.5)", "distance_to_the_next_valence_band_eV": 0.93}, "ground_state": {"method": "r²SCAN", "program": "dft", "energy_above_hull_meV_per_atom": 19, "magnetic_order": "none"}, "notes_on_the_results": {"notes": ["Holes, whose edge lies at the zone-boundary point k = (0, 0, 0.5): 0.75 mₑ along b, 1.48 along a and 130 normal to the ab plane, with a harmonic mean of 1.49. Their density-of-states mass, with all bands and valleys, is 3.24 mₑ. At the edge's own wavevector, the next band lies 1.14 eV lower. Among the states within 0.1 eV of the edge, that vertical distance falls to about 0.93 eV.", "The gap of these bands, 1.36 eV, is well under HSE06's with spin–orbit coupling, 2.71, so their edges may be other states than the real ones, or have other shapes."]}, "run_times": {"this_property": ["r²SCAN single point with band energies, 3 runs (8 atoms, 96 k-points): from 23 s (bands at 174 k-points) to 28 s (bands at 257 k-points) on 4 vCPUs (Intel Xeon), summing to 74 s.", "r²SCAN single point with band energies, 2 runs (8 atoms, 96 k-points, bands at 320 k-points): 5 to 17 s each on 16 vCPUs (Intel Xeon).", "BoltzTraP2, band interpolation and Boltzmann transport (8 atoms, 2 bands, 697 irreducible k-points): 15 s on 4 vCPUs (AMD EPYC).", "Together these used 12 vCPU-minutes."]}}